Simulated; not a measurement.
{"formula": "LiUO2(PO4)·4H2O", "space_group": "P4/n", "property": "Bader charges", "method": {"name": "r²SCAN+rVV10, with Bader's analysis of the density", "program": "our DFT code", "known_error": "In our tests on over 100 crystals, our DFT code's and VASP's mean charges of an element differed by 0.01 e in the median, and by about 0.3 e at most, in perchlorates, where our DFT code's match a calculation with all the electrons."}, "notes": ["Sites are numbered by element in the order of the structure's list, and are given only where an element's atoms differ by 0.05 e or more.", "A Bader charge is not an oxidation state: in a salt it's usually smaller, and in an alloy it also counts how the atoms share the space.", "Our own script averages the atoms' charges, and gives any maximum of the density on a bond between two like atoms of a non-metal or metalloid to those atoms.", "The values leave out spin–orbit coupling.", "The remaining notes are on the crystal's structure and ground state.", "Where empty 5f levels set the gap, that in r²SCAN+rVV10 can be far narrower than a hybrid functional's, and we haven't tested it against measurement.", "With spin–orbit coupling a gap in r²SCAN+rVV10 is usually too narrow, so it needn't be nearer the real one than the gap without."], "structure": {"origin_choice": 2, "cell": {"a": 6.874, "c": 8.987}, "sites": [["Li", "2a", 0.25, 0.75, 0], ["U", "2c", 0.25, 0.25, 0.3989], ["H", "8g", 0.0807, 0.1058, 0.8838], ["H", "8g", 0.0761, 0.8348, 0.2293], ["P", "2b", 0.25, 0.75, 0.5], ["O", "2c", 0.25, 0.25, 0.2003], ["O", "2c", 0.25, 0.25, 0.5973], ["O", "8g", 0.0308, 0.8063, 0.1284], ["O", "8g", 0.0798, 0.6924, 0.6021]], "relaxed_in": "r²SCAN+rVV10", "starting_structure": "a measured one from the Crystallography Open Database"}, "values": {"mean_charges_e": {"Li": 0.91, "U": 3.11, "H": 0.63, "P": 3.88, "O": -1.3}, "charges_of_unlike_sites_e": {"O1": -0.92, "O2": -0.93, "O3": -1.28, "O4": -1.5}, "mean_basin_volumes_Å3": {"Li": 3.1, "U": 15.1, "H": 1.8, "P": 2.8, "O": 17.7}}, "ground_state": {"method": "r²SCAN+rVV10", "program": "our DFT code", "energy_above_hull_meV_per_atom": 0, "magnetic_order": "none"}, "run_times": {"this_property": ["Our DFT code, r²SCAN+rVV10 single point with Bader charges (42 atoms, 96 k-points): 24 s on 16 vCPUs (AMD EPYC)."]}}